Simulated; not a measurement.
{"formula": "C10H14N2O4", "space_group": "P-1", "property": "orbital make-up of the electronic states", "method": {"name": "r²SCAN+rVV10, with Löwdin's projections of the states", "program": "our DFT code", "known_error": "In our tests on 61 crystals, our DFT code and VASP agreed within 0.05 eV on a centre and 1 point on a share nine times in ten, but another choice of orbitals often changes a share by 10 to 60% of itself, and typically moves a centre by 0.1 eV, or by 0.3 for an early metal's d and 0.7 for a metal's p."}, "notes": ["Our DFT code projects the states on free atoms' orbitals, made orthogonal by Löwdin's method, and our own script averages over energy, so counts and shares are approximate.", "A shell's centre is the mean energy of the middle 80% of its filled states, over all its element's atoms, and its marks are the means around their 10% and 90% points. Its count includes its share of the bonds, so a formally empty shell has one too.", "Energies are from the valence-band top, and states are counted down to −12 eV. A shell may have gaps between its marks, so its centre is a mean and needn't be a level. Weight in a distant band can pull a mark far out, and the centre too.", "The shares of the highest filled and the lowest empty state are means over any states that are degenerate with them. Those within 0.3 eV can differ, since a flatter band nearby can outweigh that state.", "The rest of the states lies in shells that aren't named, such as most elements' outer s, or in no orbital, as between the atoms."], "caution": "Some of these results are doubtful; see the notes after them.", "structure": {"cell": {"a": 5.109, "b": 9.676, "c": 10.401, "alpha": 74.38, "beta": 75.9, "gamma": 83.26}, "sites": [["C", "2i", 0.0274, 0.2776, 0.4164], ["C", "2i", 0.0835, 0.8121, 0.2874], ["C", "2i", 0.0919, 0.2965, 0.6412], ["C", "2i", 0.1489, 0.8318, 0.5153], ["C", "2i", 0.1541, 0.3441, 0.4866], ["C", "2i", 0.1828, 0.3451, 0.8457], ["C", "2i", 0.205, 0.8767, 0.3606], ["C", "2i", 0.3013, 0.4631, 0.8807], ["C", "2i", 0.4066, 0.816, 0.8715], ["C", "2i", 0.4548, 0.0448, 0.1591], ["H", "2i", 0.0328, 0.6572, 0.1074], ["H", "2i", 0.0681, 0.3116, 0.3057], ["H", "2i", 0.1248, 0.8453, 0.1769], ["H", "2i", 0.1645, 0.86, 0.7465], ["H", "2i", 0.2092, 0.5681, 0.8364], ["H", "2i", 0.249, 0.4467, 0.9918], ["H", "2i", 0.2799, 0.2411, 0.8874], ["H", "2i", 0.2729, 0.0662, 0.1175], ["H", "2i", 0.3444, 0.4416, 0.6319], ["H", "2i", 0.3643, 0.5029, 0.2605], ["H", "2i", 0.3893, 0.7626, 0.9799], ["H", "2i", 0.4528, 0.0148, 0.3722], ["H", "2i", 0.4069, 0.0306, 0.8904], ["H", "2i", 0.4676, 0.2564, 0.1866], ["O", "2i", 0.1426, 0.8374, 0.8467], ["O", "2i", 0.2639, 0.8981, 0.5727], ["O", "2i", 0.3154, 0.4427, 0.4314], ["O", "2i", 0.4133, 0.5382, 0.16], ["N", "2i", 0.2165, 0.3673, 0.6987], ["N", "2i", 0.3754, 0.9802, 0.3052]], "relaxed_in": "r²SCAN+rVV10", "starting_structure": "a measured one from the Crystallography Open Database"}, "values": {"filled_shells": {"C 2p": {"electrons_per_atom": 2.6, "centre_eV": -5.75, "lower_mark_eV": -9.6, "upper_mark_eV": -1.7}, "H 1s": {"electrons_per_atom": 0.6, "centre_eV": -6.15, "lower_mark_eV": -10.5, "upper_mark_eV": -2.5}, "O 2p": {"electrons_per_atom": 4.7, "centre_eV": -3.79, "lower_mark_eV": -8.0, "upper_mark_eV": -1.1}, "N 2p": {"electrons_per_atom": 3.5, "centre_eV": -6.2, "lower_mark_eV": -10.5, "upper_mark_eV": -1.2}}, "shares_within_0.3_eV_of_the_valence_band_top_percent": {"C 2p": 57, "O 2p": 22, "N 2p": 18, "H 1s": 2, "the rest": 1}, "shares_within_0.3_eV_of_the_conduction_band_bottom_percent": {"C 2p": 49, "N 2p": 26, "O 2p": 19, "H 1s": 3, "the rest": 3}, "shares_of_the_highest_filled_state_percent": {"C 2p": 59, "N 2p": 20, "O 2p": 18, "H 1s": 2, "the rest": 1}, "shares_of_the_lowest_empty_state_percent": {"C 2p": 49, "N 2p": 26, "O 2p": 19, "H 1s": 3, "the rest": 3}}, "ground_state": {"method": "r²SCAN+rVV10", "program": "our DFT code", "energy_above_hull_meV_per_atom": 196, "magnetic_order": "none"}, "notes_on_the_results": {"notes": ["What a shell has below the lowest energy that is counted, as in the 2s bands of N, O and F, is left out, so its count can be short. That limit may run through a band here, so the marks and centres of H 1s and N 2p may depend on it.", "The remaining notes are on the crystal's structure and ground state.", "Its volume ends 6% smaller than in the measured structure from which it began. The calculation leaves out thermal and zero-point expansion.", "Another structure of this formula, in space group P2_1/c, made of separate C₅H₇O₂N molecules, lies 63 meV per atom below the crystal.", "In our tests on crystals of molecules, so narrow a gap in r²SCAN+rVV10 was typically 25 to 40% narrower than HSE06's, which may itself be too narrow."]}, "run_times": {"this_property": ["Our DFT code, r²SCAN+rVV10 single point with density of states (60 atoms, 45 k-points, 396-point k-mesh for the density of states): 4.0 min on 16 vCPUs (Intel Xeon)."]}}